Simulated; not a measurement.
{"material": "amorphous Si₉₀B₁₀ oxynitride with 90% N", "nominal_atomic_percent": {"B": 4.26, "N": 51.62, "O": 5.74, "Si": 38.38}, "how_its_cells_were_made": "The learned potential PET-MAD-S 1.6 cooled 6 melts of about 101 atoms (starting temperature 3900 to 4300 K) at 110 to 120 K/ps, with its pressure corrected to DFT's, to 45% of their starting temperature, and then to 300 K in a few ps. VASP, in r²SCAN+rVV10 without spin, then relaxed each glass's atoms and volume at 0 K. Springs kept the hot anions from pairing. So fast a quench leaves more disorder than a real glass has, and the composition may really crystallise or unmix.", "caution": "Some of these results are doubtful; see the notes after them.", "cell": "Number 2 of 6. One cell's values scatter about the glass's.", "atoms_in_the_cell": {"B": 4, "N": 52, "O": 6, "Si": 39}, "structure": {"method": "A learned potential's quench, last relaxed in r²SCAN+rVV10 by our DFT code.", "cubic_cell_side_angstrom": 10.383, "positions_angstrom": {"B": [[8.76, 1.4, 0.18], [0.1, 7.91, 8.43], [8.94, 3.56, 8.17], [1.58, 6.11, 3.71]], "N": [[2.45, 7.21, 3.53], [5.07, 5.94, 3.83], [3.79, 3.0, 3.08], [0.48, 7.95, 7.17], [1.79, 2.32, 9.19], [5.23, 3.12, 9.28], [6.44, 1.36, 7.24], [9.2, 2.07, 7.79], [3.38, 4.89, 5.25], [5.02, 7.45, 1.25], [7.52, 1.63, 9.84], [8.07, 4.5, 0.38], [1.95, 5.06, 2.83], [1.29, 8.88, 5.11], [7.6, 7.65, 10.36], [4.09, 0.53, 8.6], [0.0, 1.17, 5.42], [0.92, 5.93, 5.0], [7.54, 3.96, 8.33], [2.91, 4.79, 8.45], [1.14, 3.37, 6.92], [1.16, 4.04, 0.48], [10.04, 4.36, 8.81], [2.12, 6.83, 0.75], [9.12, 10.37, 0.51], [3.7, 2.48, 7.12], [6.69, 8.83, 5.99], [4.02, 8.36, 4.9], [8.68, 3.71, 3.03], [9.29, 4.44, 5.83], [9.86, 6.09, 0.95], [5.33, 2.9, 5.0], [10.21, 8.19, 9.69], [1.5, 0.81, 1.1], [8.96, 7.28, 5.15], [5.2, 4.97, 6.87], [1.31, 3.16, 4.4], [2.7, 0.76, 3.85], [3.76, 4.4, 0.78], [7.1, 4.89, 5.09], [1.44, 0.47, 7.38], [5.56, 8.39, 8.68], [6.21, 3.26, 1.37], [7.9, 1.96, 4.88], [7.22, 5.99, 2.17], [9.73, 2.42, 0.43], [10.23, 0.86, 3.05], [8.06, 9.6, 8.35], [5.37, 0.48, 4.63], [3.11, 9.25, 2.27], [7.48, 6.62, 7.36], [5.61, 5.75, 9.44]], "O": [[3.04, 8.75, 7.45], [4.13, 1.4, 1.26], [3.36, 8.83, 10.06], [6.5, 8.27, 3.62], [8.48, 9.77, 4.2], [0.32, 8.69, 1.81]], "Si": [[1.65, 9.27, 6.77], [3.62, 4.25, 6.95], [2.69, 1.4, 8.09], [7.47, 4.2, 2.05], [7.84, 1.05, 8.23], [2.62, 8.89, 3.93], [6.96, 8.35, 7.62], [3.38, 8.02, 1.09], [1.35, 3.9, 8.6], [6.51, 5.27, 7.98], [8.23, 5.85, 5.94], [5.87, 7.34, 10.07], [5.42, 4.67, 5.14], [8.25, 3.68, 4.61], [0.28, 7.47, 5.48], [1.04, 2.27, 0.31], [8.2, 6.24, 0.8], [0.05, 10.34, 1.63], [3.73, 6.65, 4.53], [6.88, 3.27, 9.98], [4.06, 9.23, 8.66], [8.63, 9.03, 9.89], [4.54, 3.03, 1.54], [4.25, 1.76, 4.22], [0.28, 1.78, 6.97], [2.94, 0.53, 1.96], [5.45, 9.2, 4.88], [0.5, 7.4, 0.77], [0.56, 4.26, 5.56], [1.08, 1.5, 4.13], [2.67, 3.97, 3.85], [4.3, 4.58, 9.56], [5.03, 1.9, 8.09], [9.82, 4.28, 0.19], [2.26, 5.13, 1.18], [5.91, 6.86, 2.66], [9.1, 0.88, 4.36], [7.82, 8.45, 4.75], [6.38, 1.66, 5.54]]}}, "density": {"method": "The volume that VASP's r²SCAN+rVV10 gave after the learned potential's quench.", "known_error": "It was 4% from the measured density (root mean square) in 45 oxide glasses and dense films.", "g_per_cm3": 2.91}, "thermal_conductivity": {"method": "Calculated by the harmonic theory of Allen and Feldman, in r²SCAN+rVV10 without spin, by our plane-wave PAW DFT code. That relaxed the cell's atoms again at its volume, to 0.003 eV/Å, and found its force constants by perturbation theory, at 500 eV and Γ. They were interpolated to 4×4×4 wavevectors, with the long-ranged forces of the Born charges. A mode's diffusivity sums its couplings to the others by the heat flux, and we gave that sum's delta function a Gaussian's standard deviation of 1.9 meV, which is four spacings of the lower half of the modes. The modes have Bose–Einstein statistics, and the structure is frozen at every temperature. Anharmonicity, the long free paths of sound waves, any electrons' heat and a film's interfaces are left out.", "known_error": "It usually reads low, and it failed its check on films. For about 55 bulk oxide glasses at room temperature, it gave a median 0.8 of the measured value, and 0.65 to 1.1 for eight in ten. About a quarter of those were measured as diffusivities, which we multiplied by our own heat capacities. For 19 oxide and nitride films the median was 0.8 too, but that range was 0.5 to 1.6, and it predicted the changes between one laboratory's films no better than assuming none. In–Zn and In–Ga–Zn oxides read 0.45 to 0.75, and no oxide of Hf or Zr could be checked. Other temperatures are nearly unchecked, and the cold values can be much lower still, as Si₃N₄'s was at 100 K.", "cautions": ["Some of these results are doubtful; see the notes after them."], "at_300_k_w_per_m_k": 1.4, "along_x_y_and_z_at_300_k_w_per_m_k": [1.6, 1.41, 1.18], "by_temperature_w_per_m_k": {"100 K": 0.486, "150 K": 0.804, "200 K": 1.06, "250 K": 1.25, "300 K": 1.4, "400 K": 1.59, "500 K": 1.71, "600 K": 1.79}, "notes_on_the_results": {"cautions": ["In this cell, halving or doubling the Gaussian changes the value at 100 K by 18%."]}}, "dielectric_response": {"method": "Perturbation theory in r²SCAN+rVV10 by our DFT code, on a shifted 2×2×2 mesh, with the ions' part from the harmonic modes at Γ. One soft mode can dominate that part in a cell.", "known_error": "These weren't themselves checked against measurements. In 356 oxide cells both constants were a median 2% above those of a method in VASP, whose static constant erred by about 25% against measured oxides. That one was 1.6 to 1.8 times too high for five of nine films with much La or Zr, and only 0.4 to 0.6 of the four highest measured constants, those of Nb₂O₅, SrTa₂O₆, LaLuO₃ and a bismuth borate.", "electronic_dielectric_constant": 3.94, "static_dielectric_constant": 8.14, "mean_born_charges_e": {"B": 2.07, "N": -2.4, "O": -2.08, "Si": 3.31}}, "notes_on_the_results": {"caution": ["In this cell, as last relaxed in r²SCAN+rVV10 by our DFT code, boron has only two neighbours within 2 Å at 1 of 4 sites. The learned potential's fast quench often leaves such atoms, which a real glass needn't have. In r²SCAN+rVV10, cells with them typically have a harmonic mode at 1,800 to 2,100 cm⁻¹, which cells without them lack."]}, "run_times": ["r²SCAN+rVV10 relaxation, perturbation theory with a field and Allen–Feldman sums in our DFT code (101 atoms): 392 s on 16 vCPUs (AMD EPYC)."]}